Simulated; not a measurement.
{"formula": "K4Os2OCl10", "space_group": "I4/mmm", "property": "electric field gradients and quadrupole couplings", "method": {"name": "r²SCAN+rVV10", "program": "dft", "known_error": "These runs use's own PAW data, which differ from the ground state's."}, "notes": ["The gradients are for atoms at rest. Vzz is the tensor's principal value of largest size. A coupling is the size of eQVzz/h, for the isotope's tabulated quadrupole moment Q (Stone, IAEA, INDC(NDS)-0833, 2021). A site's number counts its element's sites in the structure's order.", "Spin–orbit coupling is left out, which can move the gradients at and beside Os. In our tests it moved some heavy elements' by next to nothing, and Bi's in Bi₂Se₃ by over half.", "We haven't compared a gradient at Os with measurement, so the known error doesn't cover it.", "The remaining notes are on the crystal's structure and ground state.", "With spin–orbit coupling a gap in r²SCAN+rVV10 is usually too narrow, so it needn't be nearer the real one than the gap without."], "caution": "Some of these results are doubtful; see the notes after them.", "structure": {"cell": {"a": 7.061, "c": 16.916}, "sites": [["K", "4c", 0, 0.5, 0], ["K", "4d", 0, 0.5, 0.25], ["Os", "4e", 0, 0, 0.1063], ["O", "2a", 0, 0, 0], ["Cl", "4e", 0, 0, 0.2439], ["Cl", "16m", 0.238, 0.238, 0.114]], "relaxed_in": "r²SCAN+rVV10", "starting_structure": "a guess, made by putting other elements into another crystal's structure, and relaxing or resizing it with learned potentials"}, "values": {"sites": {"K1": {"Vzz_1e21_V_per_m2": -0.49, "asymmetry": 0.88, "isotope": "39K", "quadrupole_coupling_size_MHz": 0.713, "highest_NQR_line_MHz": 0.4}, "K2": {"Vzz_1e21_V_per_m2": 0.019, "asymmetry": 0.0, "isotope": "39K", "quadrupole_coupling_size_MHz": 0.028, "highest_NQR_line_MHz": 0.014}, "Os": {"Vzz_1e21_V_per_m2": 5.58, "asymmetry": 0.0, "Vzz_axis": "along c (towards a neighbouring O)", "isotope": "189Os", "quadrupole_coupling_size_MHz": 116, "highest_NQR_line_MHz": 58.1}, "O": {"Vzz_1e21_V_per_m2": -0.45, "asymmetry": 0.0, "isotope": "17O", "quadrupole_coupling_size_MHz": 0.28, "highest_NQR_line_MHz": 0.084}, "Cl1": {"Vzz_1e21_V_per_m2": 13.6, "asymmetry": 0.0, "isotope": "35Cl", "quadrupole_coupling_size_MHz": 26.8, "highest_NQR_line_MHz": 13.4}, "Cl2": {"Vzz_1e21_V_per_m2": 18.4, "asymmetry": 0.05, "isotope": "35Cl", "quadrupole_coupling_size_MHz": 36.3, "highest_NQR_line_MHz": 18.1}}}, "ground_state": {"method": "r²SCAN+rVV10", "program": "dft", "energy_above_hull_meV_per_atom": 0, "magnetic_order": "none"}, "notes_on_the_results": {"notes": ["By Löwdin's projections in the DFT code, Os's d orbitals hold 6.39 electrons, and dxy + dx²−y² − (dxz + dyz)/2 − dz² is +0.66, with z along the axis of Vzz. These counts move charge from anions to cations, so they compare only between sites with like neighbours, and to about 0.03 electron. A positive imbalance makes Vzz more positive, but uneven p orbitals, which aren't counted, often outweigh it.", "Where the asymmetry is near 1, Vzz's sign and axis say little.", "The remaining notes are on the crystal's structure and ground state.", "At its size, the gap in r²SCAN+rVV10 is typically 20 to 40% too narrow, by our tests, and can be under half the real one."]}, "run_times": {"this_property": ["r²SCAN+rVV10 single point with electric field gradients (17 atoms, 147 k-points): 39 s on 4 vCPUs (Intel Xeon).", "r²SCAN+rVV10 single point (17 atoms, 147 k-points): 17 s on 16 vCPUs (AMD EPYC).", "Together these used 7.1 vCPU-minutes."]}}